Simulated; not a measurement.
{"formula": "HfNCl", "space_group": "R-3m", "property": "orbital make-up of the electronic states", "method": {"name": "r²SCAN+rVV10, with Löwdin's projections of the states", "program": "our DFT code", "known_error": "In our tests on 61 crystals, our DFT code and VASP agreed within 0.05 eV on a centre and 1 point on a share nine times in ten, but another choice of orbitals often changes a share by 10 to 60% of itself, and typically moves a centre by 0.1 eV, or by 0.3 for an early metal's d and 0.7 for a metal's p."}, "notes": ["Our DFT code projects the states on free atoms' orbitals, made orthogonal by Löwdin's method, and our own script averages over energy, so counts and shares are approximate.", "A shell's centre is the mean energy of the middle 80% of its filled states, over all its element's atoms, and its marks are the means around their 10% and 90% points. Its count includes its share of the bonds, so a formally empty shell has one too.", "What a shell has below the lowest energy that is counted, as in the 2s bands of N, O and F, is left out, so its count can be short.", "Energies are from the valence-band top, and states are counted down to −12 eV. A shell may have gaps between its marks, so its centre is a mean and needn't be a level. Weight in a distant band can pull a mark far out, and the centre too.", "The shares of the highest filled and the lowest empty state are means over any states that are degenerate with them. Those within 0.3 eV can differ, since a flatter band nearby can outweigh that state.", "The rest of the states lies in shells that aren't named, such as most elements' outer s, or in no orbital, as between the atoms. Most metals' empty p shells aren't projected on, so their neighbours' counts and shares take in part of that weight.", "These states are calculated without spin–orbit coupling, which would split Hf 5d.", "The remaining notes are on the crystal's structure and ground state.", "The gap in r²SCAN+rVV10 is typically 20 to 30% too narrow, by our tests."], "values": {"filled_shells": {"Hf 5d": {"electrons_per_atom": 2.0, "centre_eV": -3.38, "lower_mark_eV": -4.9, "upper_mark_eV": -1.3}, "N 2p": {"electrons_per_atom": 4.2, "centre_eV": -2.59, "lower_mark_eV": -4.7, "upper_mark_eV": -0.7}, "Cl 3p": {"electrons_per_atom": 5.4, "centre_eV": -3.11, "lower_mark_eV": -4.6, "upper_mark_eV": -1.6}}, "shares_within_0.3_eV_of_the_valence_band_top_percent": {"N 2p": 66, "Cl 3p": 22, "Hf 5d": 6, "the rest": 5}, "shares_within_0.3_eV_of_the_conduction_band_bottom_percent": {"Hf 5d": 81, "N 2p": 11, "Cl 3p": 5, "the rest": 3}, "shares_of_the_highest_filled_state_percent": {"N 2p": 69, "Cl 3p": 23, "Hf 5d": 2, "the rest": 6}, "shares_of_the_lowest_empty_state_percent": {"Hf 5d": 81, "N 2p": 10, "Cl 3p": 7, "the rest": 2}}, "structure": {"cell": {"a": 3.565, "c": 27.67}, "sites": [["Hf", "6c", 0, 0, 0.1196], ["N", "6c", 0, 0, 0.1976], ["Cl", "6c", 0, 0, 0.3878]], "relaxed_in": "r²SCAN+rVV10", "starting_structure": "a calculated one from the Materials Project"}, "ground_state": {"method": "r²SCAN+rVV10", "program": "our DFT code", "energy_above_hull_meV_per_atom": 0, "magnetic_order": "none"}, "run_times": {"this_property": ["Our DFT code, r²SCAN+rVV10 single point with density of states (6 atoms, 8×8×8 k-mesh, 18×18×18 k-mesh for the density of states): 15 s on 16 vCPUs (AMD EPYC)."]}}